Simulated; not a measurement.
{"formula": "ScNb2Ru5B2", "space_group": "Cmmm", "property": "electric field gradients and quadrupole couplings", "method": {"name": "r²SCAN", "program": "dft", "known_error": "In our tests on 74 crystals, 83 quadrupole couplings of various elements lay typically 10% from the measured ones, and within 25% four times in five, though small ones can be far off."}, "notes": ["The gradients are for atoms at rest. Vzz is the tensor's principal value of largest size. A coupling is the size of eQVzz/h, for the isotope's tabulated quadrupole moment Q (Stone, IAEA, INDC(NDS)-0833, 2021). A site's number counts its element's sites in the structure's order."], "caution": "Some of these results are doubtful; see the notes after them.", "values": {"sites": {"Sc": {"Vzz_1e21_V_per_m2": -1.74, "asymmetry": 0.8, "isotope": "45Sc", "quadrupole_coupling_size_MHz": 9.27, "highest_NQR_line_MHz": 1.85}, "Nb1": {"Vzz_1e21_V_per_m2": -1.46, "asymmetry": 0.63, "isotope": "93Nb", "quadrupole_coupling_size_MHz": 11.3, "highest_NQR_line_MHz": 1.82}, "Nb2": {"Vzz_1e21_V_per_m2": 1.74, "asymmetry": 0.57, "isotope": "93Nb", "quadrupole_coupling_size_MHz": 13.4, "highest_NQR_line_MHz": 2.18}, "Ru1": {"Vzz_1e21_V_per_m2": -8.24, "asymmetry": 0.9, "isotope": "101Ru", "quadrupole_coupling_size_MHz": 91.6, "highest_NQR_line_MHz": 24.6}, "Ru2": {"Vzz_1e21_V_per_m2": -5.44, "asymmetry": 0.01, "isotope": "101Ru", "quadrupole_coupling_size_MHz": 60.5, "highest_NQR_line_MHz": 18.1}, "Ru3": {"Vzz_1e21_V_per_m2": -4.38, "asymmetry": 0.14, "isotope": "101Ru", "quadrupole_coupling_size_MHz": 48.7, "highest_NQR_line_MHz": 14.5}, "Ru4": {"Vzz_1e21_V_per_m2": 1.47, "asymmetry": 0.72, "isotope": "101Ru", "quadrupole_coupling_size_MHz": 16.4, "highest_NQR_line_MHz": 4.54}, "B1": {"Vzz_1e21_V_per_m2": 0.09, "asymmetry": 0.42, "Vzz_axis": "along a", "isotope": "11B", "quadrupole_coupling_size_MHz": 0.09, "highest_NQR_line_MHz": 0.046}, "B2": {"Vzz_1e21_V_per_m2": 0.03}}}, "structure": {"cell": {"a": 13.259, "b": 13.294, "c": 3.048}, "sites": [["Sc", "4g", 0.1741, 0, 0], ["Nb", "4e", 0.25, 0.25, 0], ["Nb", "4i", 0, 0.3241, 0], ["Ru", "2c", 0.5, 0, 0.5], ["Ru", "2d", 0, 0, 0.5], ["Ru", "8q", 0.1034, 0.1812, 0.5], ["Ru", "8q", 0.173, 0.3927, 0.5], ["B", "4g", 0.3766, 0, 0], ["B", "4i", 0, 0.1195, 0]], "relaxed_in": "r²SCAN", "starting_structure": "a calculated one from the Materials Project"}, "ground_state": {"method": "r²SCAN", "program": "dft", "energy_above_hull_meV_per_atom": 0, "magnetic_order": "none"}, "notes_on_the_results": {"notes": ["By Löwdin's projections, B1's p orbital along the axis of Vzz holds 0.89 electrons, and the two across it 0.86 each on average; B2's p orbital along the axis of Vzz holds 0.88 electrons, and the two across it 0.87 each on average. These counts move charge from anions to cations, so they compare only between sites with like neighbours, and to about 0.03 electron. In our tests an imbalance of under 0.2 electron followed the gradient poorly.", "At Sc, Nb1, Nb2, Ru1, Ru2, Ru3 and Ru4, a coarser mesh of k-points may change the gradient by up to a quarter, or by 0.04 × 10²¹ V/m² where it is small.", "At B2 the asymmetry comes out as 0.41, with Vzz along b, and 11B's coupling and highest NQR line as 0.03 and 0.015 MHz. Only Vzz is given as a value, and it shows only that the gradient is near zero, since in a metal so small a one may be mostly the k-mesh's noise.", "Where the asymmetry is near 1, Vzz's sign and axis say little."]}, "run_times": {"this_property": ["r²SCAN single point with electric field gradients, 2 runs (20 atoms): 17 s (324 k-points) and 31 s (704 k-points) on 16 vCPUs (AMD EPYC).", "r²SCAN single point (20 atoms, 324 k-points): 30 s on 16 vCPUs (Intel Xeon).", "Together these used 21 vCPU-minutes."]}}